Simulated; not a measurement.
{"formula": "Ba3SnGe2O8", "space_group": "P-3m1", "property": "Bader charges", "method": {"name": "r²SCAN, with Bader's analysis of the density", "program": "our DFT code", "known_error": "In our tests on over 100 crystals, our DFT code's and VASP's mean charges of an element differed by 0.01 e in the median, and by about 0.3 e at most, in perchlorates, where our DFT code's match a calculation with all the electrons."}, "notes": ["Sites are numbered by element in the order of the structure's list, and are given only where an element's atoms differ by 0.05 e or more.", "A Bader charge is not an oxidation state: in a salt it's usually smaller, and in an alloy it also counts how the atoms share the space.", "Our own script averages the atoms' charges, and gives any maximum of the density on a bond between two like atoms of a non-metal or metalloid to those atoms.", "The values leave out spin–orbit coupling.", "The remaining notes are on the crystal's structure and ground state.", "The gap in r²SCAN is typically 20 to 30% too narrow, by our tests.", "With spin–orbit coupling a gap in r²SCAN is usually too narrow, so it needn't be nearer the real one than the gap without."], "structure": {"cell": {"a": 5.957, "c": 7.64}, "sites": [["Ba", "1a", 0, 0, 0], ["Ba", "2d", "1/3", "2/3", 0.3379], ["Sn", "1b", 0, 0, 0.5], ["Ge", "2d", "1/3", "2/3", 0.7967], ["O", "2d", "1/3", "2/3", 0.0225], ["O", "6i", 0.1753, 0.8247, 0.7051]], "relaxed_in": "r²SCAN", "starting_structure": "a calculated one from the Alexandria database"}, "values": {"mean_charges_e": {"Ba": 1.61, "Sn": 1.51, "Ge": 2.36, "O": -1.38}, "charges_of_unlike_sites_e": {"Ba1": 1.66, "Ba2": 1.59}, "mean_basin_volumes_Å3": {"Ba": 24.6, "Sn": 17.1, "Ge": 8.0, "O": 16.0}}, "ground_state": {"method": "r²SCAN", "program": "our DFT code", "energy_above_hull_meV_per_atom": 122, "magnetic_order": "none"}, "run_times": {"this_property": ["Our DFT code, r²SCAN single point with Bader charges (14 atoms, 240 k-points): 17 s on 4 vCPUs (AMD EPYC)."]}}